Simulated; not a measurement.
{"formula": "LaVO2(IO3)4·H2O", "space_group": "P2_1", "property": "relaxed structure and formation energy", "method": {"name": "r²SCAN", "program": "our DFT code", "known_error": "On oxides and halides in our tests, it missed measured formation enthalpies by 0.07 eV per atom and volumes by 1% on average. Its competing phases and elements may have used any of our builds. Put on one zero, their energies agreed within 0.13 meV per atom in nine of ten, but about one magnetic run in fifty ended in another state."}, "notes": ["The values with spin–orbit coupling rest on a further run, with no atom moved. All the others leave it out. In our tests on six compounds, our DFT code and VASP differed by 0.01 eV per atom on average in the coupling's effect on the formation energy.", "The hull is built from a list of measured and predicted phases of these elements, in the same method. Most of those were relaxed by a learned potential and then loosely by DFT, which in a few left the potential's cell as it was.", "In our tests the cohesive energies of 22 transition metals missed by 0.4 eV per atom on average, and a compound carries its elements' errors in proportion.", "A label such as H1 counts that element's sites, in the structure's order.", "In our tests on thirteen oxides of pentavalent V, the gap in r²SCAN was from 13% narrower than the measured one to 30% wider, and more often wider."], "caution": "Some of these results are doubtful; see the notes after them.", "values": {"formation_energy_eV_per_atom": -1.153, "energy_above_hull_meV_per_atom": 0, "cohesive_energy_eV_per_atom": 3.8, "band_gap_eV": 3.19, "gap_is_direct": true, "least_direct_gap_eV": 3.19, "density_g_per_cm3": 4.82, "volume_Å3_per_atom": 14.08, "magnetic_order": "none", "formation_energy_with_spin_orbit_eV_per_atom": -1.142, "band_gap_with_spin_orbit_eV": 3.18, "least_direct_gap_with_spin_orbit_eV": 3.18, "dimensions_of_bonding": 3, "is_polar": true, "nearest_neighbours_Å": {"H–O": 0.98, "V–O": 1.63, "I–O": 1.79, "La–O": 2.43}, "neighbours": {"La": "8 O at 2.43 to 2.56 Å [1 more O at 3.21 Å]", "V": "6 O (2 at 1.63 to 1.64 and 4 at 1.97 to 2.22 Å, the nearest two 106° apart) [VO₆ octahedron, uneven bonds, angles 74 to 106°]", "H1 and H2": "1 O at 0.98 Å, facing 1 O at 1.84 to 1.99 Å (O–H···O 165 to 171°)", "I1, I2, I3 and I4": "3 O at 1.79 to 1.89 Å [IO₃ trigonal pyramid]", "O1, O2, O3, O4, O5, O10 and O12": "1 I at 1.79 to 1.81 Å and 1 La at 2.43 to 2.56 Å", "O6": "2 H at 0.98 Å (105° apart)", "O7": "1 H at 1.84 Å (bonded to another atom), 1 I at 1.85 Å and 1 V at 2.16 Å (I–O–V 125°)", "O8 and O13": "1 I at 1.87 to 1.89 Å and 1 V at 1.97 to 2.00 Å (I–O–V 119 to 120°)", "O9": "1 V at 1.63 Å", "O11": "1 V at 1.64 Å and 1 La at 2.51 Å", "O14": "1 I at 1.81 Å and 1 V at 2.22 Å (I–O–V 134°)", "O15": "1 I at 1.80 Å"}, "lowest_mixture_of_other_formulas": [{"formula": "La2(I2O6)(IO3)4", "space_group": "P2_1/c", "share_of_atoms": 0.565, "formation_energy_eV_per_atom": -1.067, "structure_is_by_analogy": true}, {"formula": "HI3O8", "space_group": "P2_1/c", "share_of_atoms": 0.174, "formation_energy_eV_per_atom": -0.328, "structure_is_from": "the Materials Project"}, {"formula": "V2O5", "space_group": "P4/n", "share_of_atoms": 0.152, "formation_energy_eV_per_atom": -2.478, "structure_is_from": "our own calculations"}, {"formula": "H2O", "space_group": "Cmc2_1", "share_of_atoms": 0.109, "formation_energy_eV_per_atom": -1.045, "structure_is_from": "the Materials Project"}], "energy_above_that_mixture_meV_per_atom": -2}, "measured": ["Measured: volume 14.03 Å³/atom (293 K, diffraction)."], "structure": {"cell": {"a": 7.077, "b": 14.275, "c": 7.18, "beta": 116.73}, "sites": [["La", "2a", 0.0845, 0.0002, 0.4328], ["V", "2a", 0.4174, 0.3281, 0.2074], ["H", "2a", 0.2599, 0.7278, 0.3958], ["H", "2a", 0.0559, 0.722, 0.1839], ["I", "2a", 0.165, 0.8712, 0.9619], ["I", "2a", 0.2491, 0.2527, 0.6843], ["I", "2a", 0.2565, 0.5522, 0.14], ["I", "2a", 0.4672, 0.0962, 0.2361], ["O", "2a", 0.0445, 0.5964, 0.9036], ["O", "2a", 0.0539, 0.3434, 0.5727], ["O", "2a", 0.0749, 0.1553, 0.5682], ["O", "2a", 0.0947, 0.9718, 0.7897], ["O", "2a", 0.2446, 0.9345, 0.2029], ["O", "2a", 0.2111, 0.7201, 0.2458], ["O", "2a", 0.2298, 0.2462, 0.933], ["O", "2a", 0.2281, 0.43, 0.0288], ["O", "2a", 0.2672, 0.2974, 0.3147], ["O", "2a", 0.2937, 0.5292, 0.6468], ["O", "2a", 0.4066, 0.9012, 0.6294], ["O", "2a", 0.4006, 0.0949, 0.4523], ["O", "2a", 0.406, 0.7142, 0.7051], ["O", "2a", 0.4319, 0.8459, 1.0021], ["O", "2a", 0.4815, 0.5932, 0.109]], "relaxed_in": "r²SCAN", "before_relaxation": {"source": "a calculated one from the Materials Project", "space_group": "P2_1", "cell": {"a": 7.254, "b": 14.284, "c": 7.359, "beta": 115.48}, "sites": [["La", "2a", 0.0854, 0, 0.4309], ["V", "2a", 0.4291, 0.3278, 0.2165], ["H", "2a", 0.1698, 0.6994, 0.3751], ["H", "2a", 0.2294, 0.7869, 0.2853], ["I", "2a", 0.1458, 0.8663, 0.9293], ["I", "2a", 0.251, 0.254, 0.6977], ["I", "2a", 0.2557, 0.5575, 0.1328], ["I", "2a", 0.4745, 0.0912, 0.2337], ["O", "2a", 0.0507, 0.5934, 0.8946], ["O", "2a", 0.0599, 0.3455, 0.5842], ["O", "2a", 0.0803, 0.1553, 0.582], ["O", "2a", 0.089, 0.9759, 0.7868], ["O", "2a", 0.1991, 0.9101, 0.1807], ["O", "2a", 0.2353, 0.7177, 0.2879], ["O", "2a", 0.2427, 0.2494, 0.9454], ["O", "2a", 0.2511, 0.4323, 0.0488], ["O", "2a", 0.277, 0.298, 0.3239], ["O", "2a", 0.2876, 0.5275, 0.6436], ["O", "2a", 0.3872, 0.8976, 0.6165], ["O", "2a", 0.3918, 0.0853, 0.4367], ["O", "2a", 0.4078, 0.7103, 0.7178], ["O", "2a", 0.4163, 0.8475, 0.9904], ["O", "2a", 0.4789, 0.5999, 0.1041]]}}, "notes_on_the_results": {"notes": ["DFT reaches this structure both by itself and after a learned potential has taken the relaxation's first steps. No distortion of lower symmetry was looked for, except any that an order of spins or orbitals brings, so the crystal may be unstable against one.", "The crystal's relaxation moved far from the starting structure.", "Through its 8 O, La shares corners with 1 V and 7 I. Through its 6 O, V shares corners with 1 La and 4 I. Through their 3 O, I1, I2 and I4 each share corners with 2 La and 1 V. Through its 3 O, I3 shares corners with 1 La and 1 V.", "The formation energy is relative to double hcp La, bcc V, H₂ molecules, solid I₂ and O₂ molecules.", "The V₂O₅ in the mixture lies 12 meV per atom below a measured form, which is in space group Pmmn (COD 2020756).", "No moments survive from a start with parallel spins.", "The band gap is direct, at the zone-boundary point k = (0.5, 0, −0.5). The conduction bands are as low at a point near k = (0.28, 0, −0.17), to within 0.01 eV. Here k is in the reciprocal axes of the conventional cell."]}, "run_times": {"relaxation_and_ground_state": ["The learned potential PET-OMat, first guess at the structure, which DFT may not use (46 atoms): 33 s on 4 vCPUs (AMD EPYC).", "Our DFT code, r²SCAN single point, 2 runs (46 atoms, 18 k-points, spin-polarised): 29 to 32 s each on 16 vCPUs.", "Our DFT code, r²SCAN single point (46 atoms, 12 k-points): 66 s on 4 vCPUs (Intel Xeon).", "Our DFT code, r²SCAN relaxation, 3 runs (46 atoms): from 32 s (60 k-points, 2 steps) to 2.1 min (18 k-points, 15 steps) on 16 vCPUs, summing to 4.0 min.", "Our DFT code, r²SCAN single point with band energies, 2 runs (46 atoms, 18 k-points): 61 s (bands at 21 k-points) and 79 s (bands at 74 k-points) on 16 vCPUs (Intel Xeon).", "Our DFT code, r²SCAN+SOC single point with band energies (46 atoms, 12 k-points, bands at 13 k-points): 2.4 min on 16 vCPUs (Intel Xeon).", "Together these used 2.7 vCPU-hours."]}}